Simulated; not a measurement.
{"material": "amorphous SiO₂/largely crystalline HfO₂ with an oxide layer of 75% B and 25% Li", "family": "dipole layers between amorphous silica and largely crystalline hafnia", "design": {"dopant": "Li", "codopant": "B", "share": 75}, "added_cations_1e14_per_cm2": {"B": 5.44, "Li": 1.81}, "method": "Learned potentials made this structure. NEP89 quenched the two films, and PET-MAD relaxed them, and then, with every mass set to 25 u, melted the middle of the stack at 5000 K, held it at 3200 K for 4.5 ps, cooled it to 1400 K in 9 ps and then to 100 K, and relaxed it. r²SCAN at 500 eV (PAW, Γ point, dipole correction) then relaxed it for up to 12 steps, towards 0.12 eV/Å. Atoms tagged 0 stayed where the potentials put them, and those tagged 2 moved as one body. The undoped stacks' and crystalline oxides' values were calculated beforehand in the DFT code, with the same PAW files. A threshold shift is the vacuum step of a blank, which is the same stack with a layer of HfO₂, less this stack's.", "check_against_measurements": "This method missed its check: for six elements, differences between mean shifts were 0.32 V off, where 0.25 was allowed and predicting no change gives 0.44. That supports a large change's direction, and not its size. The other quantities are unchecked. No measured shift was compared for B. No measured shift was compared for Li.", "limits": "There is no silicon channel, gate metal or fixed charge, and the layer was put at the interface by hand. The potentials have no explicit long-range electrostatics. PET-MAD's energies favour large dipoles more than r²SCAN's do, so it probably exaggerates differences between layers. The slab's free faces can set its gap. The melt's height is fixed by an assumed volume for each oxide, which the added thickness mostly repeats.", "note": "This is one small glass. Its step scatters from glass to glass by 0.6 to 1.2 V, depending on the layer, so only the mean of many is a prediction. A state's shares are as the DFT code divides it among the atoms, and another division would give other shares.", "zero_of_the_shifts": "The blank only adds HfO₂ to HfO₂, which should shift nothing, yet its vacuum step lies 0.26 ± 0.05 V from that of the stack with no layer, for an unknown cause. So the zero of these shifts is unsure by about that much, and those from the blank were mostly more negative than the measured ones.", "threshold_shift_of_all_cells_V": {"mean": -0.619, "standard_error": 0.096, "cells": 128, "mean_from_the_stack_with_no_layer": -0.355}, "r2SCAN": {"vacuum_step_hafnia_less_silica_eV": 0.188, "slab_gap_eV": 4.053, "highest_filled_state_shares": {"O": 0.95, "Si": 0.0, "Hf": 0.05, "B": 0.0, "Li": 0.0}, "lowest_empty_state_shares": {"O": 0.67, "Si": 0.25, "Hf": 0.04, "B": 0.02, "Li": 0.02}, "threshold_shift_V": -1.828, "largest_force_left_eV_per_angstrom": 0.449, "dopants": {"B": {"effective_coordination_number": 2.93, "oxygen_bond_angstrom": 1.372, "share_of_its_oxygens_on_Si": 0.33, "share_of_its_oxygens_on_Hf": 0.67}, "Li": {"effective_coordination_number": 2.64, "oxygen_bond_angstrom": 1.926, "share_of_its_oxygens_on_Si": 1.0, "share_of_its_oxygens_on_Hf": 0.0}}, "Si_O_Si_bridges": 42, "oxygens_on_one_Si": 12, "O_O_bonds": 0}, "HSE06_on_that_structure": {"vacuum_step_hafnia_less_silica_eV": 0.165, "slab_gap_eV": 5.022}, "structure_from_the_learned_potentials": {"cell_angstrom": [10.5, 10.5, 28.0], "elements": "O O Si O Si O Si O O O O Si O Si O O Si O O O O O O Si O O O O Si O O O Si Si Si O O Si O O Si O Si O O Si Si O O Si O Si Si O Si Si O O O O O O O O O O O Si O O Si Si O O Hf Hf O O O Hf Hf O O O O Hf Hf O Hf O Hf Hf O O O O O O O Hf Hf O O O O O O O O O Hf Hf O O O Hf Hf O O Hf O Hf O O O O Hf O Hf Hf O Hf Hf O O O O O Hf O Hf O O O O O O B Li O O B Li O O O B O B O B B", "tags": "000011001110110101010000001100001000010110110011101011110100011001001010111221221112122122212111212211112111122112121222212221112221122212121221111111111111111111", "positions_angstrom": [[2.664, 7.051, 7.321], [5.564, 3.476, 7.793], [6.219, 0.589, 6.823], [2.446, 10.055, 8.733], [6.255, 4.299, 10.447], [3.045, 0.991, 11.396], [6.163, 3.412, 6.292], [1.375, 8.033, 5.288], [6.435, 9.411, 15.4], [6.515, 5.768, 9.708], [9.426, 9.201, 11.625], [8.824, 4.387, 7.11], [6.343, 4.488, 12.025], [2.823, 1.798, 12.856], [7.292, 1.156, 7.935], [2.25, 6.258, 11.886], [5.41, 6.345, 5.799], [3.754, 7.067, 9.74], [6.736, 7.254, 5.489], [0.443, 10.345, 9.975], [0.376, 8.959, 7.54], [8.032, 5.595, 7.79], [9.531, 3.603, 8.35], [0.558, 3.048, 8.372], [3.46, 4.846, 8.371], [6.916, 9.828, 6.088], [5.011, 9.973, 12.427], [7.222, 3.083, 9.903], [0.179, 8.973, 5.942], [4.008, 6.889, 5.105], [3.392, 2.081, 8.393], [5.607, 4.732, 5.475], [8.548, 3.645, 14.498], [7.649, 8.38, 6.28], [3.836, 6.4, 8.248], [9.908, 4.815, 5.97], [5.872, 1.86, 5.826], [9.77, 0.162, 11.058], [5.21, 6.528, 7.397], [1.301, 7.859, 9.818], [6.422, 10.152, 11.648], [7.77, 8.082, 7.891], [2.549, 7.44, 10.792], [8.657, 7.125, 10.111], [9.162, 8.438, 5.643], [3.307, 0.58, 7.77], [7.659, 6.696, 8.891], [8.712, 0.956, 10.162], [6.92, 8.656, 11.252], [0.934, 4.253, 5.864], [8.187, 5.172, 14.106], [4.21, 3.451, 8.656], [7.329, 1.503, 9.545], [2.808, 0.325, 13.63], [1.067, 9.227, 8.971], [3.431, 10.112, 12.266], [0.987, 2.714, 5.242], [4.735, 3.669, 10.177], [1.383, 4.032, 7.394], [1.86, 5.415, 5.231], [4.829, 0.07, 7.519], [1.143, 3.013, 9.849], [6.196, 0.607, 10.339], [2.594, 0.757, 6.315], [7.766, 3.491, 6.311], [4.852, 9.113, 17.054], [0.278, 0.039, 5.435], [2.464, 6.873, 5.701], [2.843, 8.756, 11.694], [0.528, 1.597, 7.624], [8.382, 7.967, 11.484], [1.073, 1.298, 6.094], [0.378, 1.322, 16.828], [5.102, 3.728, 15.651], [9.041, 5.303, 18.765], [2.476, 8.721, 22.475], [1.005, 8.724, 21.081], [1.996, 6.698, 14.324], [8.976, 8.732, 20.874], [2.477, 1.719, 22.474], [8.95, 8.513, 18.71], [9.77, 6.802, 14.829], [7.83, 6.796, 18.126], [1.33, 10.472, 22.895], [7.426, 0.291, 12.726], [2.476, 5.217, 22.472], [10.393, 3.47, 21.359], [3.915, 5.556, 13.458], [7.73, 5.223, 22.459], [3.774, 6.97, 22.844], [5.139, 6.972, 21.369], [3.331, 1.879, 18.881], [3.773, 10.47, 22.85], [3.797, 2.217, 17.006], [7.01, 4.444, 18.402], [7.052, 2.086, 18.176], [8.976, 1.722, 20.877], [5.156, 3.168, 19.195], [1.008, 5.22, 21.076], [5.137, 10.471, 21.371], [2.353, 5.326, 18.72], [8.166, 0.826, 16.202], [3.948, 5.381, 17.657], [9.745, 3.036, 13.554], [3.722, 8.725, 20.889], [2.382, 7.224, 19.24], [10.115, 6.878, 19.327], [2.15, 3.378, 19.175], [4.09, 2.696, 13.195], [6.252, 8.722, 21.075], [5.14, 3.47, 21.368], [9.204, 2.158, 17.403], [9.751, 3.448, 18.903], [6.254, 1.72, 21.082], [4.916, 0.15, 19.165], [10.395, 6.972, 21.357], [3.549, 8.677, 18.699], [9.027, 6.975, 22.827], [6.584, 10.469, 22.893], [7.729, 8.723, 22.46], [8.98, 5.223, 20.874], [5.788, 6.11, 17.778], [1.329, 3.472, 22.895], [9.025, 10.474, 22.837], [3.726, 1.718, 20.888], [10.169, 10.192, 19.103], [0.874, 10.073, 17.522], [1.472, 2.701, 12.884], [7.731, 1.72, 22.465], [10.391, 10.474, 21.362], [3.774, 3.467, 22.844], [7.03, 0.732, 14.64], [6.138, 0.237, 17.583], [6.254, 5.223, 21.074], [6.585, 3.475, 22.89], [1.332, 6.969, 22.89], [10.081, 8.533, 16.997], [9.024, 3.473, 22.83], [0.877, 7.119, 16.015], [3.726, 5.217, 20.888], [5.285, 4.167, 13.679], [1.008, 1.722, 21.08], [6.586, 6.973, 22.888], [7.4, 9.603, 18.373], [0.846, 5.641, 17.323], [8.991, 3.576, 16.062], [10.348, 1.108, 12.236], [8.859, 6.387, 13.945], [1.827, 1.295, 10.017], [7.191, 2.801, 14.191], [5.468, 1.344, 15.744], [2.724, 6.2, 13.319], [1.68, 4.252, 11.116], [5.81, 7.158, 16.081], [5.137, 7.296, 19.185], [2.431, 0.011, 18.72], [6.399, 3.207, 18.615], [2.144, 8.547, 16.885], [0.134, 2.268, 12.895], [8.496, 7.077, 12.801], [4.766, 2.505, 16.111], [5.685, 8.506, 16.102]]}, "structure_after_r2SCAN": {"cell_angstrom": [10.5, 10.5, 28.0], "elements": "O O Si O Si O Si O O O O Si O Si O O Si O O O O O O Si O O O O Si O O O Si Si Si O O Si O O Si O Si O O Si Si O O Si O Si Si O Si Si O O O O O O O O O O O Si O O Si Si O O Hf Hf O O O Hf Hf O O O O Hf Hf O Hf O Hf Hf O O O O O O O Hf Hf O O O O O O O O O Hf Hf O O O Hf Hf O O Hf O Hf O O O O Hf O Hf Hf O Hf Hf O O O O O Hf O Hf O O O O O O B Li O O B Li O O O B O B O B B", "tags": "000011001110110101010000001100001000010110110011101011110100011001001010111221221112122122212111212211112111122112121222212221112221122212121221111111111111111111", "positions_angstrom": [[2.664, 7.051, 7.321], [5.564, 3.476, 7.793], [6.219, 0.589, 6.823], [2.446, 10.055, 8.733], [6.292, 4.313, 10.363], [3.015, 0.961, 11.349], [6.163, 3.412, 6.292], [1.375, 8.033, 5.288], [6.246, 9.307, 14.948], [6.478, 5.801, 9.65], [9.385, 9.107, 11.609], [8.824, 4.387, 7.11], [6.466, 4.496, 11.92], [2.829, 1.794, 12.816], [7.292, 1.156, 7.935], [2.208, 6.177, 11.712], [5.41, 6.345, 5.799], [3.774, 7.121, 9.704], [6.736, 7.254, 5.489], [0.413, 10.321, 10.016], [0.376, 8.959, 7.54], [8.032, 5.595, 7.79], [9.531, 3.603, 8.35], [0.558, 3.048, 8.372], [3.46, 4.846, 8.371], [6.916, 9.828, 6.088], [5.016, 9.955, 12.287], [7.271, 3.11, 9.828], [0.179, 8.973, 5.942], [4.008, 6.889, 5.105], [3.392, 2.081, 8.393], [5.607, 4.732, 5.475], [8.447, 3.566, 14.486], [7.649, 8.38, 6.28], [3.836, 6.4, 8.248], [9.908, 4.815, 5.97], [5.872, 1.86, 5.826], [9.701, 0.111, 11.097], [5.21, 6.528, 7.397], [1.297, 7.859, 9.776], [6.382, 10.124, 11.434], [7.77, 8.082, 7.891], [2.541, 7.438, 10.736], [8.692, 7.062, 10.06], [9.162, 8.438, 5.643], [3.307, 0.58, 7.77], [7.652, 6.701, 8.867], [8.704, 0.922, 10.131], [6.884, 8.659, 10.952], [0.934, 4.253, 5.864], [7.974, 5.092, 14.083], [4.21, 3.451, 8.656], [7.343, 1.525, 9.518], [2.862, 0.323, 13.596], [1.051, 9.245, 8.976], [3.423, 10.095, 12.224], [0.987, 2.714, 5.242], [4.773, 3.668, 10.157], [1.383, 4.032, 7.394], [1.86, 5.415, 5.231], [4.829, 0.07, 7.519], [1.136, 3.01, 9.846], [6.128, 0.67, 10.218], [2.594, 0.757, 6.315], [7.766, 3.491, 6.311], [4.516, 8.982, 16.392], [0.278, 0.039, 5.435], [2.464, 6.873, 5.701], [2.821, 8.712, 11.71], [0.528, 1.597, 7.624], [8.288, 7.928, 11.384], [1.073, 1.298, 6.094], [0.091, 1.328, 16.29], [5.144, 3.733, 15.474], [8.808, 5.074, 17.813], [2.033, 8.603, 21.732], [0.562, 8.606, 20.338], [1.977, 6.465, 14.117], [8.533, 8.614, 20.131], [2.034, 1.601, 21.731], [8.545, 8.281, 17.97], [9.755, 6.65, 14.312], [7.5, 6.61, 17.306], [0.887, 10.354, 22.152], [7.475, 0.218, 12.442], [2.034, 5.099, 21.729], [9.95, 3.352, 20.616], [3.973, 5.544, 13.178], [7.287, 5.105, 21.716], [3.332, 6.852, 22.101], [4.696, 6.854, 20.626], [2.922, 1.743, 18.122], [3.33, 10.352, 22.106], [3.395, 2.202, 16.238], [6.692, 4.283, 17.836], [6.748, 1.907, 17.709], [8.533, 1.604, 20.134], [4.764, 3.048, 18.447], [0.565, 5.102, 20.333], [4.694, 10.353, 20.628], [2.019, 5.17, 18.195], [8.006, 0.626, 15.888], [3.47, 5.29, 16.946], [9.741, 3.052, 13.59], [3.279, 8.607, 20.145], [1.883, 7.158, 18.354], [9.685, 6.729, 18.598], [1.777, 3.217, 18.489], [4.089, 2.736, 13.053], [5.809, 8.605, 20.332], [4.698, 3.352, 20.625], [8.957, 1.727, 17.428], [9.549, 3.332, 18.511], [5.811, 1.602, 20.339], [4.457, 0.03, 18.461], [9.952, 6.854, 20.614], [3.159, 8.569, 17.96], [8.584, 6.857, 22.084], [6.141, 10.351, 22.15], [7.286, 8.605, 21.717], [8.537, 5.106, 20.13], [5.392, 5.841, 17.105], [0.886, 3.354, 22.152], [8.582, 10.356, 22.094], [3.283, 1.6, 20.145], [9.607, 10.313, 18.279], [0.518, 10.022, 16.804], [1.436, 2.63, 12.866], [7.288, 1.602, 21.721], [9.948, 10.356, 20.618], [3.331, 3.349, 22.101], [6.937, 0.662, 14.321], [5.827, 0.06, 17.04], [5.811, 5.105, 20.331], [6.142, 3.357, 22.146], [0.889, 6.851, 22.147], [9.807, 8.402, 16.378], [8.581, 3.355, 22.087], [0.715, 6.972, 15.631], [3.283, 5.1, 20.145], [5.353, 4.198, 13.513], [0.565, 1.605, 20.336], [6.143, 6.855, 22.145], [6.938, 9.352, 17.904], [0.394, 5.393, 16.812], [8.699, 3.485, 16.08], [10.256, 1.059, 12.292], [8.642, 6.27, 13.706], [1.772, 1.286, 10.023], [7.162, 2.706, 13.952], [5.319, 1.334, 15.314], [2.734, 6.08, 13.11], [1.53, 4.287, 11.128], [5.498, 7.015, 15.462], [4.715, 7.106, 18.442], [1.981, -0.113, 18.095], [6.072, 3.063, 18.0], [1.871, 8.592, 16.152], [0.086, 2.23, 12.938], [8.086, 6.982, 12.654], [4.594, 2.484, 15.679], [5.412, 8.366, 15.523]]}, "run_times": ["melt and quench of 2 cells with the learned potential PET-MAD, 64 runs (162 atoms): 2,270 to 5,914 s each on 4 vCPUs (AMD EPYC, Intel Xeon).", "r²SCAN relaxation, 128 runs (162 atoms): 100 to 643 s each on 16 vCPUs (AMD EPYC, Intel Xeon).", "HSE06 single point, 4 runs (162 atoms): 391 to 588 s each on 16 vCPUs (AMD EPYC)."]}